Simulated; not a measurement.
{"formula": "HfO2", "space_group": "Pbca", "property": "barrier to an ion's migration", "of": {"ion": "O", "charge": -2, "mechanism": "vacancy", "path": "the easiest that leads in all three directions"}, "method": {"name": "r²SCAN in a supercell, on paths from nudged elastic bands in the learned potential PET-MAD", "program": "The DFT code, with UPET 0.3.1 and ASE 3.30 for the paths", "known_error": "For doubly charged ions in crystals without moments we have compared only four barriers with measurements, which plain r²SCAN missed by 0.1 to 0.3 eV, three of them too low."}, "notes": ["The barrier is the least energy, above the lowest form of one isolated vacancy, at which the hops that were found join into one network in three directions. The energy to make the vacancy, its binding to other defects, and zero-point motion are left out.", "The supercell has 96 atoms and repeats every 10.6 Å, with the crystal's lattice held. The vacancy is made by removing O²⁻, against a uniform background charge, so no polaron goes with it.", "The potential's own figures and the size corrections come from structures that the learned potential PET-MAD relaxed and DFT didn't. The potential was trained on r²SCAN, and has no notion of charge.", "Each energy has its own size correction, for the strain between the defect and its periodic copies, which the potential finds in a cell of 288 atoms.", "An element's sites are numbered in the order in which the structure lists them.", "The search follows a limited number of forms and hops, and can miss a lower path.", "Fixed settings of the search for hops, unless a run says otherwise: BFGS relaxes the defect's forms to 0.015 eV/Å or for 150 steps, whichever comes first. Each hop is first relaxed halfway along, in up to 5 of the roomiest ways past the atoms in between. Only hops that may bear on a barrier, and a few more, get a band, by one of those ways. Another way gets one only if its middle lies below that band's top, so a lower way can be missed. A band starts with 5 to 9 images between its ends, and has springs of 1 eV/Å² and the improved tangent. FIRE moves it to 0.3 eV/Å or for 25 steps, and then, with its top image climbing and looser limits for the others, to 0.04 eV/Å or for 80 steps. A band that passes a resting place is split there. A top image that hasn't settled is then moved on its own, by BFGS. A hop is given up if its ends relax to other places, if over 0.12 eV/Å is left on its top image, or if an atom jumps over 2.2 Å between images. In a larger cell BFGS relaxes each form and saddle to 0.01 eV/Å or for 110 steps, with a saddle kept from moving along its unstable mode, or along its band if none is found. It counts as lost there if its fastest atom's distance to one of its 4 nearest neighbours changes by over 0.3 Å. Any band still running 120 minutes into the search is stopped, and so is any relaxation at 180 minutes.", "Fixed settings of the denser bands in PET-MAD: up to 12 hops that still have no saddle, and may decide the easiest path or the barrier that was asked for, get such bands from two starts, and keep the lower. Those have 7 to 35 images between their ends, whatever number the run has set, and springs of 5 eV/Å². FIRE moves them whole for up to 250 steps, and only then do their top images climb, by BFGS. They are given up 220 minutes into the search, and in this potential the search's other two limits on time are 180 minutes longer than usual.", "Fixed settings of DFT's correction of a hop: it takes up to 10 quasi-Newton steps, which start from the potential's force constants and move no atom over 0.2 Å. They end once the next is predicted to change the energy by under 0.02 eV, or 0.06 after the last that is allowed, and that change is added. A saddle whose first forces reach 0.15 eV/Å (rms) is also tested by a step off it, if any step is left.", "The values leave out spin–orbit coupling.", "The remaining notes are on the crystal's structure and ground state.", "A crystal with this formula and space group has been made, but this one began from another, predicted structure, and needn't have the same arrangement of atoms.", "The gap in r²SCAN is typically 20 to 30% too narrow, by our tests."], "structure": {"cell": {"a": 5.162, "b": 5.293, "c": 10.143}, "sites": [["Hf", "8c", 0.041, 0.1575, 0.138], ["O", "8c", 0.1716, 0.6642, 0.5329], ["O", "8c", 0.2471, 0.5878, 0.7761]], "relaxed_in": "r²SCAN", "starting_structure": "a calculated one from the Materials Project"}, "values": {"barrier_in_all_three_directions_eV": 1.19, "hops_calculated_in_DFT": [{"between": "O1 and O1", "length_Å": 2.57, "saddle_above_the_lowest_form_eV": 0.84}, {"between": "O1 and O2", "length_Å": 2.53, "saddle_above_the_lowest_form_eV": 0.89}, {"between": "O2 and O2", "length_Å": 2.63, "direction": "in the ac plane", "saddle_above_the_lowest_form_eV": 1.19}], "neighbours_of_the_moving_ion": {"at_the_limiting_saddle": "2 Hf at 1.99 Å and 6 O at 2.64 to 3.04 Å", "nearest_other_atom_there": "Hf at 2.85 Å", "nearest_Hf_there_had_they_not_moved": "1.79 Å", "nearest_Hf_when_it_is_on_its_lattice_site": "4 at 2.18 to 2.23 Å"}, "size_correction_in_the_barrier_eV": -0.07, "by_the_learned_potential_alone": {"barrier_in_all_three_directions_eV": 1.34, "energies_along_the_limiting_hop_without_size_correction_eV": [0.83, 1.05, 1.33, 1.42, 1.2, 0.97, 0.83], "limiting_hop_bows_by_Å": 0.3}}, "ground_state": {"method": "r²SCAN", "program": "dft", "energy_above_hull_meV_per_atom": 10, "magnetic_order": "none"}, "notes_on_the_results": {"notes": ["As the potential relaxes it, without DFT, the vacancy is lowest at O1. It is 0.79 eV higher at O2.", "The path also needs 1 other kind of hop, with a lower saddle, which this calculation left to the potential.", "On the potential's vacancy and saddle, r²SCAN found forces of 0.10 eV/Å (rms). Relaxing them in r²SCAN moved atoms by up to 0.04 Å. That took 1 step for the vacancy and 1 step for the saddle.", "Of 14 candidate hops, the potential has a finished band for 9. With no correction for the cell's size, it has the limiting hop's top at 1.42 eV. The lowest hops that this calculation left to the potential are one from O1 to O1, of 2.77 Å in the ab plane, with its top at 0.86 eV; one from O1 to O1, of 2.82 Å, at 1.50 eV; one from O2 to O2, of 2.65 Å along b, at 1.79 eV. Those with no finished band include one from O1 to O2, of 3.36 Å, whose roughly relaxed middle lies at 3.10 eV.", "The easiest path, which crosses the crystal along b, takes 0.73 eV, by a calculation that rests partly on structures which only the potential relaxed.", "In the supercell the potential has 0.86 eV for the saddle that limits its own easiest path, and on the same structures, with no atom moved, a second potential, PET-OMat, has 0.85 eV.", "The remaining notes are on the crystal's structure and ground state.", "The crystal lies 10 meV per atom above another structure of this formula, a measured one (COD 1528988) in space group P2_1/c."]}, "run_times": {"this_property": ["The learned potential PET-MAD, relaxations and nudged elastic bands for a vacancy's hops, then single points of the smaller cell in PET-OMat (95 atoms, at least 9 paths, minima and saddles relaxed again with 287 atoms): 8.7 min on 16 vCPUs (AMD EPYC).", "The learned potential PET-MAD, finite-difference Hessian to precondition DFT's steps, 4 runs (95 atoms): 90 s to 2.2 min each on 4 vCPUs (AMD EPYC), summing to 6.8 min.", "r²SCAN single point, 8 runs (95 atoms, 1 k-point, charged cell): 36 to 49 s each on 4 vCPUs (AMD EPYC), summing to 5.7 min.", "Together these used 3.1 vCPU-hours."]}}